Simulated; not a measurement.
{"formula": "ScZrCo4", "space_group": "F-43m", "property": "optical response and colour of a metal", "method": {"name": "r²SCAN", "program": "dft", "known_error": "In our tests on 21 metals, its reflectance near 633 nm missed the measured one by 4 percentage points in the median, but by 19 to 28 in copper, TiN and AuAl₂, and in an earlier test by 38 in VN."}, "notes": ["The spectrum is that of independent particles, without local fields or spin–orbit coupling. The free electrons' damping isn't calculated, but taken as 0.1 eV. The transitions between bands are smeared by 0.1 eV, and their lifetimes, which would smooth peaks and dips, are left out.", "A reflectance is a flat surface's at normal incidence, and the colour is that of its mirror reflection in daylight. They and ε are means over polarisations. The film is free-standing and has that mean ε, and the sunlight is AM1.5G. The sphere is far smaller than the wavelength, and a value for a range is a mean over photon energy.", "These are the figures of the magnetic order that is given, and can change much with that order. The plasma energy and colour can be far off if the moments are false.", "The lowest plasmon is taken as the first energy at which ε₁ rises through zero with an ε₂ under 2, or under 5 if that zero is sharp. The strongest peak of energy loss can lie far higher. Over 8 eV ε₁ often grazes zero, so the plasmon can be many eV wide, and another zero could have counted. Its energy hasn't been tested against measurement.", "The remaining notes are on the crystal's structure and ground state.", "r²SCAN puts the magnetic metals Cr, Fe and Co too low in energy beside many of their compounds, so one that has been made can seem unstable, most of all where that element is among its competing phases.", "r²SCAN can give a metal moments that are too large, or that the real one lacks, and can choose the wrong order."], "structure": {"cell": {"a": 6.907}, "sites": [["Sc", "4a", 0, 0, 0], ["Zr", "4c", 0.25, 0.25, 0.25], ["Co", "16e", 0.6251, 0.6251, 0.6251]], "relaxed_in": "r²SCAN", "starting_structure": "a calculated one from the Alexandria database"}, "values": {"unscreened_plasma_energy_of_free_electrons_eV": 3.5, "lowest_plasmon_eV": 9.73, "interband_onset_eV": null, "reflectance_percent": {"450 nm": 59, "550 nm": 60, "633 nm": 60, "650 nm": 62}, "permittivity_at_633_nm": {"ε1": -2.5, "ε2": 28}, "interband_ε2": {"0.5 eV": 50, "0.75 eV": 51, "1 eV": 53, "1.25 eV": 45, "1.5 eV": 35, "2 eV": 27, "3 eV": 18, "5 eV": 9.0}, "plasmonic_quality_−ε1/ε2_at_633_nm": 0.09, "colour_CIELAB": {"L*": 82, "a*": 0, "b*": 1, "C*": 1}, "sunlight_absorbed_by_an_opaque_piece_percent": 38, "daylight_through_a_10_nm_film_percent": 16, "absorption_of_a_small_sphere_in_water_um2_per_um3": {"400 to 700 nm": 12, "700 to 1350 nm": 3.6}, "mean_interband_ε2_from_800_to_2500_nm": 47}, "ground_state": {"method": "r²SCAN", "program": "dft", "energy_above_hull_meV_per_atom": 14, "magnetic_order": "ferromagnetic"}, "notes_on_the_results": {"notes": ["The mean ε₁ first rises through zero at 0.51 eV, but with an ε₂ of 59 that is too damped to count as a plasmon. The lowest zero that is sharp, or has little loss, is the plasmon at 9.73 eV.", "Up to 8 eV, the mean ε₂ of the transitions between bands has a local peak of 59 at 0.9 eV. It is already over 1 at 0.3 eV, the lowest energy that is looked at, so no onset is given. A clear window, in which it stays under 1 just above the plasmon, is looked for only where the plasmon lies under 5 eV.", "The absorption of a small sphere of it in water has no strong, clear peak between 0.5 and 5 eV, but rises to 59 μm² per μm³ by 5 eV. The sphere's plasmon needs ε₁ near −3.5 and a small ε₂."]}, "run_times": {"this_property": ["r²SCAN single point with independent-particle optics (6 atoms, 10×10×10 k-mesh, 107 bands, k·p interpolation between the k-points, spin-polarised): 92 s on 4 vCPUs (AMD EPYC)."]}}